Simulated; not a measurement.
{"formula": "ScBr3", "space_group": "R-3", "property": "quasiparticle band gap", "method": {"name": "G₀W₀ from r²SCAN, without phonons or spin–orbit coupling, but for the values that name the coupling", "program": "dft", "known_error": "In our tests on 44 semiconductors without heavy atoms, none an oxide, G₀W₀ from r²SCAN missed the measured band gap by 0.15 eV on average, and was more often too wide."}, "notes": ["For the gap with spin–orbit coupling, each band edge is moved as the coupling moves it in r²SCAN.", "Excitons absorb light below this gap: in our calculations on halides by 0.1 eV in a network with a narrow gap, as in PbI₂, and by 0.5 to 2.3 eV where the gap is wide or the complexes are separate, as in NaCl, LiF and Cs₂TiBr₆.", "The DFT code gives the quasiparticle levels, and our own scripts extrapolate them in plane waves and k-points and interpolate them onto a denser mesh of k-points.", "Coordinates of k are in the reciprocal axes of the conventional cell."], "structure": {"cell": {"a": 6.655, "c": 18.726}, "sites": [["Sc", "6c", 0, 0, 0.1664], ["Br", "18f", 0.0007, 0.3504, 0.4187]], "relaxed_in": "r²SCAN+rVV10", "starting_structure": "a calculated one from the Materials Cloud three-dimensional crystals database, as copied in the data set Massive Atomic Diversity"}, "values": {"band_gap_eV": 5.41, "gap_type": "indirect", "valence_top_at": "Γ", "conduction_bottom_at": "zone-boundary point k = (0.5, 0, 0.5)", "least_direct_gap_eV": 5.58, "least_direct_gap_at": "zone-boundary point k = (0.5, 0, 0.5)", "numerical_error_eV": 0.05, "quasiparticle_weight_at_valence_top": 0.78, "quasiparticle_weight_at_conduction_bottom": 0.74, "gap_between_the_same_states_in_r²SCAN_eV": 3.28, "gap_between_the_same_states_with_bare_exchange_eV": 13.2, "band_gap_with_spin_orbit_eV": 5.26, "least_direct_gap_with_spin_orbit_eV": 5.52}, "measured": ["Measured: optical gap 3.5 eV (p to d band edge, approximate, optical absorption)."], "ground_state": {"method": "r²SCAN+rVV10", "program": "dft", "energy_above_hull_meV_per_atom": 0, "band_gap_eV": 3.27, "magnetic_order": "none"}, "notes_on_the_results": {"notes": ["G₀W₀ starts from r²SCAN without rVV10, whose gap on this structure is 3.28 eV.", "On 32 k-points, with the screening and the empty bands cut off at 100 eV, G₀W₀'s gap is an unconverged 5.33 eV. Extrapolating the mesh, from 16 and 32 points, changes that by −0.01 eV. Extrapolating the basis, by runs with harder PAW files and cutoffs of up to 260 eV on a coarser mesh, and by a remainder that is fitted to higher cutoffs in small cells, changes it by +0.08 eV. The numerical error is about ±0.05 eV, mostly from the basis."]}, "run_times": {"this_property": ["G₀W₀@r²SCAN quasiparticle energies with their ground state, 4 runs (8 atoms): from 13 s (4 k-points, 576 bands, 100 eV screening cutoff) to 45 s (4 k-points, 1,214 bands, 165 eV screening cutoff) on 4 vCPUs (Intel Xeon), summing to 1.8 min.", "G₀W₀@r²SCAN quasiparticle energies with their ground state, 2 runs (8 atoms): 14 s (32 k-points, 576 bands, 100 eV screening cutoff) and 16 s (4 k-points, 2,341 bands, 260 eV screening cutoff) on 16 vCPUs.", "r²SCAN+rVV10 single point with band energies (8 atoms, 50 k-points, bands at 4 k-points): 8 s on 4 vCPUs (Intel Xeon).", "r²SCAN single point, 2 runs (8 atoms): 5 s (50 k-points) and 8 s (196 k-points) on 4 vCPUs (AMD EPYC).", "r²SCAN single point with band energies, 3 runs (8 atoms, 50 k-points): from 7 s (bands at 45 k-points) to 11 s (bands at 64 k-points) on 4 vCPUs (AMD EPYC), summing to 26 s.", "r²SCAN+SOC single point with band energies (8 atoms, 50 k-points, with a search for the band edges over many further k-points): 4 s on 16 vCPUs (AMD EPYC).", "Together these used 19 vCPU-minutes."]}}